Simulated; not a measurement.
{"formula": "Y2Cr4Ga3N3", "space_group": "C2/c", "property": "magnetic ground state among collinear orders", "method": {"name": "r²SCAN", "program": "dft", "known_error": "On insulators without a U in our tests, it told rightly whether a magnet has a net moment or is an antiferromagnet in 124 of 135, missed measured ordered moments by 0.4 μB on average, and gave an order to 9 of 22 that really have none. Its competing phases and elements may have used any of our builds. Put on one zero, their energies agreed within 0.13 meV per atom in nine of ten, but about one magnetic run in fifty ended in another state."}, "notes": ["The moments are spins alone, and a site's is that within a sphere whose radius is about 0.4 of its atom's shortest bond.", "A label such as Cr1 counts that element's sites, in the structure's order."], "caution": "Some of these results are doubtful; see the notes after them.", "values": {"magnetic_order": "antiferromagnetic", "kind_of_order_is_decided_in_this_method": true, "net_moment_μB_per_formula_unit": 0.0, "site_moments_μB": {"Cr1": [2.47, -2.47], "Cr2": [2.48, -2.48]}, "list_of_orders": [{"order": "the ground state's order (spins opposed in none of the Cr1–Cr2 pairs at 2.81 Å, all of the Cr2–Cr2 pairs at 2.85 Å, all at 4.13 Å, all of the Cr1–Cr1 pairs at 4.13 Å and none of the Cr1–Cr2 pairs at 4.19 Å)", "energy_meV_per_magnetic_atom": -239}, {"order": "spins opposed in all of the Cr1–Cr2 pairs at 2.81 Å, none of the Cr2–Cr2 pairs at 2.85 Å, none at 4.13 Å, none of the Cr1–Cr1 pairs at 4.13 Å and all of the Cr1–Cr2 pairs at 4.19 Å", "energy_meV_per_magnetic_atom": -213}, {"order": "spins opposed in 1/4 of the Cr1–Cr2 pairs at 2.81 Å, all of the Cr2–Cr2 pairs at 2.85 Å, all at 4.13 Å, half of the Cr1–Cr1 pairs at 4.13 Å and 1/4 of the Cr1–Cr2 pairs at 4.19 Å", "energy_meV_per_magnetic_atom": -185}, {"order": "spins opposed in all of the Cr1–Cr2 pairs at 2.81 Å, all of the Cr2–Cr2 pairs at 2.85 Å, all at 4.13 Å, all of the Cr1–Cr1 pairs at 4.13 Å and all of the Cr1–Cr2 pairs at 4.19 Å", "energy_meV_per_magnetic_atom": -158}, {"order": "parallel spins", "energy_meV_per_magnetic_atom": 0}]}, "structure": {"cell": {"a": 9.279, "b": 5.312, "c": 13.681, "beta": 103.35}, "sites": [["Y", "8f", 0.0449, 0.0829, 0.8887], ["Cr", "8f", 0.1119, 0.4131, 0.0843], ["Cr", "8f", 0.2236, 0.4169, 0.4157], ["Ga", "4e", 0, 0.4347, 0.25], ["Ga", "8f", 0.2403, 0.1548, 0.2502], ["N", "4c", 0.25, 0.25, 0], ["N", "8f", 0.0881, 0.2644, 0.4999]], "relaxed_in": "r²SCAN", "starting_structure": "a calculated one from the Open Quantum Materials Database"}, "ground_state": {"method": "r²SCAN", "program": "dft", "energy_above_hull_meV_per_atom": 46}, "notes_on_the_results": {"notes": ["By their coarse meshes of k-points, the list's energies can be several meV off.", "Spins are opposed in all of the Cr2–Cr2 pairs at 2.86 Å and in all of the Cr1–Cr1 pairs at 2.88 Å. The pairs that N bridges at over 140° are Cr–N–Cr at 4.19 Å (174 to 180°), half opposed.", "This is the lowest state found from 54 collinear starts. The list's distances and energies, per Cr, are from rougher runs with fewer k-points, on the structure relaxed from parallel spins. With the two compared states relaxed and with the full k-points, this state lies 252 meV per Cr below parallel spins. The list leaves out further states, from −185 up. In the list, the states at −185, −158 and 0 are metals.", "Without a U, the gap in r²SCAN of a compound with moments on an open d shell can be several times too narrow."]}}